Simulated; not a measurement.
{"formula": "Ag6ZnSn", "space_group": "P-1", "property": "optical response and colour of a metal", "method": {"name": "r²SCAN", "program": "dft", "known_error": "In our tests on 21 metals, its reflectance near 633 nm missed the measured one by 4 percentage points in the median, but by 19 to 28 in copper, TiN and AuAl₂, and in an earlier test by 38 in VN."}, "notes": ["The spectrum is that of independent particles, without local fields or spin–orbit coupling. The free electrons' damping isn't calculated, but taken as 0.1 eV. The transitions between bands are smeared by 0.1 eV, and their lifetimes, which would smooth peaks and dips, are left out.", "A reflectance is a flat surface's at normal incidence, and the colour is that of its mirror reflection in daylight. They and ε are means over polarisations. The film is free-standing and has that mean ε, and the sunlight is AM1.5G. The sphere is far smaller than the wavelength, and a value for a range is a mean over photon energy.", "r²SCAN puts the filled d bands of Ag too high, so any transitions from them begin too low, in a true metal by some tenths of an eV.", "The lowest plasmon is taken as the first energy at which ε₁ rises through zero with an ε₂ under 2, or under 5 if that zero is sharp. The strongest peak of energy loss can lie far higher.", "The remaining notes are on the crystal's structure and ground state.", "The crystal's structure is within 0.1 Å of space group R-3.", "r²SCAN puts grey tin, the reference for Sn, about 0.1 eV per atom too far below white tin, the metal (against the real difference in Mehl et al., arXiv:2010.07168). So a metal's formation energy can be about 0.1 eV too high for each Sn atom, as our fit to measured intermetallics also finds, with a wide scatter. That changes its energy above the hull only where elemental Sn is a competing phase."], "values": {"unscreened_plasma_energy_of_free_electrons_eV": 6.04, "least_unscreened_plasma_energy_over_polarisations_eV": 5.77, "polarisation_of_plasmon_and_onset": "none, as they are those of the mean ε", "lowest_plasmon_eV": 7.39, "interband_onset_eV": null, "reflectance_percent": {"450 nm": 70, "550 nm": 74, "633 nm": 77, "650 nm": 78}, "permittivity_at_633_nm": {"ε1": -18, "ε2": 13}, "interband_ε2": {"0.5 eV": 92, "0.75 eV": 73, "1 eV": 48, "1.25 eV": 38, "1.5 eV": 24, "2 eV": 12, "3 eV": 6.1, "5 eV": 3.6}, "plasmonic_quality_−ε1/ε2_at_633_nm": 1.3, "colour_CIELAB": {"L*": 89, "a*": 2, "b*": 3, "C*": 3}, "sunlight_absorbed_by_an_opaque_piece_percent": 23, "daylight_through_a_10_nm_film_percent": 29, "width_of_hyperbolic_range_eV": 0.0, "absorption_of_a_small_sphere_in_water_um2_per_um3": {"400 to 700 nm": 18, "700 to 1350 nm": 2.6}, "mean_interband_ε2_from_800_to_2500_nm": 54}, "structure": {"cell": {"a": 5.275, "b": 5.299, "c": 5.303, "alpha": 93.51, "beta": 93.87, "gamma": 93.79}, "sites": [["Ag", "2i", 0.0399, 0.4337, 0.7522], ["Ag", "2i", 0.2484, 0.959, 0.567], ["Ag", "2i", 0.4355, 0.7515, 0.0399], ["Zn", "1a", 0, 0, 0], ["Sn", "1h", 0.5, 0.5, 0.5]], "relaxed_in": "r²SCAN", "starting_structure": "a calculated one from the Alexandria database"}, "ground_state": {"method": "r²SCAN", "program": "dft", "energy_above_hull_meV_per_atom": 79, "magnetic_order": "none"}, "notes_on_the_results": {"notes": ["The free electrons' plasma energy is 6.04 eV (6.2 at 27° from a, 6.1 at 40° from c and 5.8 at 54° from c). With the transitions between bands, the lowest plasmon lies at 7.39 eV, where the mean ε₁ rises through zero and ε₂, with the free electrons' part, is 2.0.", "The mean ε₂ of the transitions between bands is already over 1 at 0.3 eV, the lowest energy that is looked at, so no onset is given. A clear window, in which it stays under 1 just above the plasmon, is looked for only where the plasmon lies under 5 eV.", "At 633 nm, by axis, ε is −21 + 12i at 34° from b, −21 + 12i at 37° from a and −12 + 17i at 57° from a. Depending on the polarisation, the reflectance runs from 68 to 82%, a contrast of 14 points.", "The absorption of a small sphere of it in water has no strong, clear peak between 0.5 and 5 eV, but rises to 125 μm² per μm³ by 5 eV. The sphere's plasmon needs ε₁ near −3.5 and a small ε₂.", "From 7.31 eV to 7.44 eV, ε₁ is negative for one polarisation and positive for another. But to count as hyperbolic it has to be larger in size than ε₂ in both, and no such range is 0.05 eV wide. Within that stretch it comes nearest at 7.37 eV, where ε is −0.07 + 2.0i at 35° from c and 0.08 + 2.0i at 56° from a.", "The remaining notes are on the crystal's structure and ground state.", "Another structure of this formula, one from Alexandria in space group Amm2, lies 36 meV per atom below the crystal."]}, "run_times": {"this_property": ["r²SCAN single point with independent-particle optics (8 atoms, 432 k-points, 116 bands, k·p interpolation between the k-points): 43 s on 16 vCPUs (AMD EPYC)."]}}